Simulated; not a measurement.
{"formula": "EuO", "space_group": "Fm-3m", "property": "optical response and colour of a metal", "method": {"name": "r²SCAN", "program": "dft", "known_error": "In our tests on 21 metals, its reflectance near 633 nm missed the measured one by 4 percentage points in the median, but by 19 to 28 in copper, TiN and AuAl₂, and in an earlier test by 38 in VN."}, "notes": ["The spectrum is that of independent particles, without local fields or spin–orbit coupling. The free electrons' damping isn't calculated, but taken as 0.1 eV. The transitions between bands are smeared by 0.1 eV, and their lifetimes, which would smooth peaks and dips, are left out.", "A reflectance is a flat surface's at normal incidence, and the colour is that of its mirror reflection in daylight. They and ε are means over polarisations. The film is free-standing and has that mean ε, and the sunlight is AM1.5G. The sphere is far smaller than the wavelength, and a value for a range is a mean over photon energy.", "These are the figures of the magnetic order that is given, and can change much with that order. The plasma energy and colour can be far off if the moments are false. r²SCAN misplaces the f levels of Eu, so the transitions from or to them are unreliable.", "The lowest plasmon is taken as the first energy at which ε₁ rises through zero with an ε₂ under 2, or under 5 if that zero is sharp. The strongest peak of energy loss can lie far higher. Over 8 eV ε₁ often grazes zero, so the plasmon can be many eV wide, and another zero could have counted. Its energy hasn't been tested against measurement.", "The remaining notes are on the crystal's structure and ground state.", "r²SCAN can make the volume of a compound of divalent Eu 5% too small.", "Going by its formulas, the lowest mixture of competing phases holds more trivalent Eu than the crystal does. r²SCAN binds that ion too weakly, and so puts the crystal too low against that mixture, by up to about 90 meV per atom.", "r²SCAN can choose the wrong magnetic order in a metal."], "caution": "Some of these results are doubtful; see the notes after them.", "values": {"unscreened_plasma_energy_of_free_electrons_eV": 1.28, "lowest_plasmon_eV": 13.31, "interband_onset_eV": null, "reflectance_percent": {"450 nm": 18, "550 nm": 24, "633 nm": 31, "650 nm": 31}, "permittivity_at_633_nm": {"ε1": 0.49, "ε2": 5.5}, "interband_ε2": {"0.5 eV": 14, "0.75 eV": 8.6, "1 eV": 7.6, "1.25 eV": 16, "1.5 eV": 9.0, "2 eV": 5.2, "3 eV": 2.4, "5 eV": 1.8}, "colour_CIELAB": {"L*": 57, "a*": 4, "b*": 13, "C*": 14}, "sunlight_absorbed_by_an_opaque_piece_percent": 68, "daylight_through_a_10_nm_film_percent": 65, "absorption_of_a_small_sphere_in_water_um2_per_um3": {"400 to 700 nm": 27, "700 to 1350 nm": 11}, "mean_interband_ε2_from_800_to_2500_nm": 11}, "structure": {"cell": {"a": 5.047}, "sites": [["Eu", "4a", 0, 0, 0], ["O", "4b", 0.5, 0.5, 0.5]], "relaxed_in": "r²SCAN", "starting_structure": "a measured one from the Crystallography Open Database"}, "measured": ["The measured band gap is 0.95 eV, extrapolated to 0 K, by optical absorption, taken here to be of the form with space group Fm-3m (quoted by An et al., arXiv:1012.4026, 2010).", "Another published value of the band gap is 1.12 eV, narrowing to 0.95 eV at 0 K, at 300 K, by optical absorption, taken here to be of the form with space group Fm-3m (quoted by An et al., arXiv:1012.4026, 2010).", "A measured gap includes the effects of vibrations and of spin–orbit coupling, which usually narrow it, and an optical one is lower again by the exciton's binding. Where the gap is indirect, a value that isn't said to be direct or indirect may be the lowest direct gap."], "ground_state": {"method": "r²SCAN", "program": "dft", "energy_above_hull_meV_per_atom": 0, "magnetic_order": "ferromagnetic"}, "notes_on_the_results": {"notes": ["A gap has been measured in this crystal, though the bands that are used here have none. So it may really be no metal, and the results hold only for the calculated state.", "The mean ε₁ first rises through zero at 0.48 eV, but with an ε₂ of 16 that is too damped to count as a plasmon. The lowest zero that is sharp, or has little loss, is the plasmon at 13.31 eV.", "Up to 8 eV, the mean ε₂ of the transitions between bands has a local peak of 18 at 1.2 eV. It is already over 1 at 0.3 eV, the lowest energy that is looked at, so no onset is given. A clear window, in which it stays under 1 just above the plasmon, is looked for only where the plasmon lies under 5 eV.", "Between 0.5 and 5 eV, a small sphere of it in water absorbs with its most prominent peak at 2.92 eV, where its cross-section for each volume is 31 μm² per μm³ and ε is 1.1 + 2.9i. The sphere's plasmon needs ε₁ near −3.5 and a small ε₂.", "The remaining notes are on the crystal's structure and ground state.", "Its volume ends 6% smaller than in the measured structure from which it began, which is beyond the usual error.", "r²SCAN puts europium's filled 4f states too high, which often closes a gap, and then makes its magnetic order unreliable. In that functional the crystal's electrons nearly fill whole bands, so the real one may well be a semiconductor."]}, "run_times": {"this_property": ["r²SCAN single point with independent-particle optics (2 atoms, 20×20×20 k-mesh, 23 empty bands, spin-polarised): 5.1 min on 4 vCPUs (AMD EPYC)."]}}